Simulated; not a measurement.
{"formula": "CmZn3As3", "space_group": "R-3", "property": "electric field gradients and quadrupole couplings", "method": {"name": "r²SCAN", "program": "dft", "known_error": "In our tests on 74 crystals, none a known magnet or with a U, 83 quadrupole couplings lay typically 10% from the measured ones, but small ones can be far off, and in four salts with nearly degenerate d orbitals Fe's Mössbauer splittings were mostly 1.6 to 3 times too large."}, "notes": ["The gradients are for atoms at rest. Vzz is the tensor's principal value of largest size. A coupling is the size of eQVzz/h, for the isotope's tabulated quadrupole moment Q (Stone, IAEA, INDC(NDS)-0833, 2021).", "Spin–orbit coupling is left out, which can move the gradients at and beside Cm. In our tests it moved some heavy elements' by next to nothing, and Bi's in Bi₂Se₃ by over half.", "The gradients are those of the magnetic state, whose order, uneven filling of the orbitals or slight distortion can give a site a gradient or an asymmetry that the structure's symmetry forbids. Where it makes a site's atoms differ, the largest is given. An NQR line leaves out the hyperfine field of that order, which would split it.", "The remaining notes are on the crystal's structure and ground state.", "Nearly all the compounds of Cm from which the hull is built are copies of like elements' compounds, so a missing competing phase is likelier than usual.", "With spin–orbit coupling a gap in r²SCAN is usually too narrow, so it needn't be nearer the real one than the gap without.", "r²SCAN can choose the wrong magnetic order, or give one to a crystal that really has none."], "caution": "Some of these results are doubtful; see the notes after them.", "values": {"sites": {"Cm": {"Vzz_1e21_V_per_m2": null}, "Zn": {"Vzz_1e21_V_per_m2": -1.27, "asymmetry": 0.95, "isotope": "67Zn", "quadrupole_coupling_size_MHz": 3.76, "highest_NQR_line_MHz": 1.0}, "As": {"Vzz_1e21_V_per_m2": 3.97, "asymmetry": 0.48, "Vzz_axis": "towards a neighbouring Zn", "isotope": "75As", "quadrupole_coupling_size_MHz": 29.9, "highest_NQR_line_MHz": 15.5}}}, "structure": {"cell": {"a": 7.144, "c": 20.638}, "sites": [["Cm", "6c", 0, 0, 0.1663], ["Zn", "18f", -0.0032, 0.3324, 0.2892], ["As", "18f", -0.0027, 0.3319, 0.7486]], "relaxed_in": "r²SCAN", "starting_structure": "a guess, made by putting other elements into another crystal's structure, with its cell estimated from like compounds, by learned potentials and a fit to DFT's volumes"}, "ground_state": {"method": "r²SCAN", "program": "dft", "energy_above_hull_meV_per_atom": 0, "magnetic_order": "antiferromagnetic"}, "notes_on_the_results": {"notes": ["In 10²¹ V/m², Vzz comes out as +1.52 (asymmetry 0.26) at Cm. That isn't given as a value, since the f shell may be partly filled, and this calculation can't be relied on for which of its orbitals are filled.", "By Löwdin's projections, As's p orbital along the axis of Vzz holds 1.44 electrons, and the two across it 1.47 each on average. These counts move charge from anions to cations, so they compare only between sites with like neighbours, and to about 0.03 electron. In our tests an imbalance of under 0.2 electron followed the gradient poorly.", "Where the asymmetry is near 1, Vzz's sign and axis say little.", "The remaining notes are on the crystal's structure and ground state.", "The ground state's band edges weren't searched for again with spin–orbit coupling, so its gap with that may be too wide.", "At its size, the gap in r²SCAN is typically 20 to 40% too narrow, by our tests, and can be under half the real one."]}, "run_times": {"this_property": ["r²SCAN single point with electric field gradients (28 atoms, 100 k-points, spin-polarised): 3.4 min on 16 vCPUs (Intel Xeon).", "r²SCAN single point (28 atoms, 100 k-points, spin-polarised): 2.9 min on 16 vCPUs (Intel Xeon).", "Together these used 1.7 vCPU-hours."]}}